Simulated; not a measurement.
{"material": "amorphous Ga₀.₇Ta₀.₃O₁.₅₄N₀.₁₇ on SiGe", "family": "amorphous insulators on silicon, germanium and other cubic channels", "design": {"channel": "SiGe", "host": "Ga", "guest": "Ta", "share": 0.3, "nitrogen": 0.1}, "what": "one cell of amorphous Ga₀.₇Ta₀.₃O₁.₅₄N₀.₁₇", "formula": "Ga30Ta13N7O67", "method": "Quenched from the melt with the learned potential PET-MAD, which also gave the vibrations, and relaxed with its cell in r²SCAN (our DFT code). The gap with vibrations is from one snapshot, so its difference from the gap at rest is noisy. A gap is at Γ. It passes over one filled level for every 20 anions, and up to as many empty ones that are spread over fewer than ten atoms. The optical permittivity is from r²SCAN in VASP.", "check_against_measurements": {"summary": "This method failed its check, against internal photoemission from one group on 12 channels and photoemission from seven groups on silicon. Between channels, a change in the insulator's conduction edge over the channel's valence edge was 0.68 eV off (root mean square), where 0.5 was allowed and predicting no change gives 0.70. A change of insulator was 0.69 eV off for electrons, against 0.64, and 0.87 for holes, against 0.92. Without silica, both were about twice as far off as predicting no change. Against internal photoemission, the conduction edges of insulators other than silica lay 0.5 eV too low on silicon, on average, and 0.5 eV too high on germanium. Barriers for holes were 0.7 eV too high on average, and Al₂O₃'s and HfO₂'s on silicon 0.9 to 2.3 eV too high. Nine of the alloy channels weren't compared, SiGe among them. The channel's gap, which the barrier for electrons subtracts, is unchecked, as are the density, the permittivity and the bonds.", "properties": {}}, "caveats": ["By our own rule, a cell is partly crystallised if its cations' strongest Bragg peak is over half a perfect crystal's. Glassy ones have 0.15 to 0.4 of it, and some lie between.", "The hybrid's gaps of these glasses can miss those of real films by about 2 eV either way. Silica's is 9.9 eV against a measured 8.9 (Afanas'ev and Stesmans, 2000)."], "quench_ps": 14.7, "partly_crystallised": false, "density_g_cm3": 6.012, "optical_permittivity_zz": 3.785, "gap_ev": {"r2scan": 3.254, "hse06": 4.254, "dielectric_dependent_pbe0": 5.127, "dielectric_dependent_pbe0_with_vibrations": 4.785}, "cations": {"Ga": {"anions_around": 4.333, "median_bond_angstrom": 1.893}, "Ta": {"anions_around": 5.538, "median_bond_angstrom": 1.951}}, "largest_force_left_ev_angstrom": 0.041, "structure_from_learned_potential": {"lattice_angstrom": [[11.574, 0.0, 0.0], [0.0, 11.574, 0.0], [0.0, 0.0, 11.574]], "sites_fractional": [["O", 0.265, 0.9273, 0.5075], ["O", 0.6715, 0.2621, 0.0433], ["O", 0.5312, 0.468, 0.6333], ["O", 0.8223, 0.6282, 0.829], ["Ga", 0.3808, 0.5326, 0.0162], ["Ga", 0.1647, 0.0082, 0.6049], ["Ga", 0.6059, 0.9605, 0.2477], ["Ga", 0.9776, 0.6215, 0.2612], ["O", 0.1868, 0.7464, 0.9239], ["O", 0.0173, 0.5365, 0.018], ["O", 0.7865, 0.8997, 0.746], ["Ga", 0.6737, 0.2436, 0.6072], ["O", 0.5223, 0.9838, 0.7308], ["O", 0.6955, 0.744, 0.9985], ["Ga", 0.8731, 0.2487, 0.1465], ["Ta", 0.9266, 0.9756, 0.1673], ["Ga", 0.7272, 0.0193, 0.4762], ["O", 0.7757, 0.4741, 0.0095], ["O", 0.3246, 0.4774, 0.2073], ["Ga", 0.4908, 0.3704, 0.7568], ["O", 0.5403, 0.2272, 0.6996], ["Ga", 0.6756, 0.0152, 0.7528], ["O", 0.2253, 0.5124, 0.9752], ["Ga", 0.893, 0.5244, 0.9236], ["O", 0.9275, 0.6914, 0.404], ["O", 0.5439, 0.5734, 0.0407], ["Ga", 0.1017, 0.4131, 0.9432], ["O", 0.2992, 0.1624, 0.1021], ["O", 0.7535, 0.4757, 0.4222], ["O", 0.1334, 0.6139, 0.7495], ["O", 0.7762, 0.8688, 0.4981], ["O", 0.8196, 0.1192, 0.4054], ["O", 0.0588, 0.0237, 0.0952], ["Ga", 0.468, 0.2421, 0.4521], ["O", 0.415, 0.6015, 0.8712], ["O", 0.9895, 0.987, 0.3177], ["O", 0.177, 0.2708, 0.9317], ["O", 0.9429, 0.2672, 0.0038], ["O", 0.4564, 0.8179, 0.5413], ["Ga", 0.1438, 0.6467, 0.0388], ["Ta", 0.7615, 0.7306, 0.7287], ["Ga", 0.4771, 0.8316, 0.7034], ["O", 0.5101, 0.5345, 0.4147], ["Ta", 0.2676, 0.6194, 0.2704], ["N", 0.1206, 0.6615, 0.2026], ["O", 0.9336, 0.2863, 0.507], ["O", 0.5946, 0.9855, 0.4019], ["O", 0.2665, 0.5542, 0.4189], ["Ga", 0.4366, 0.3707, 0.2106], ["O", 0.7951, 0.358, 0.2278], ["Ta", 0.9579, 0.3548, 0.6689], ["Ga", 0.2064, 0.0409, 0.0464], ["Ta", 0.3911, 0.5023, 0.5203], ["O", 0.7626, 0.9141, 0.2326], ["N", 0.352, 0.3409, 0.5156], ["O", 0.1482, 0.7171, 0.5284], ["O", 0.3604, 0.7481, 0.2996], ["O", 0.95, 0.0251, 0.8567], ["Ga", 0.425, 0.9525, 0.4488], ["Ga", 0.2849, 0.6568, 0.7992], ["N", 0.2637, 0.1302, 0.6708], ["Ta", 0.778, 0.7195, 0.4485], ["O", 0.4418, 0.0983, 0.5181], ["Ga", 0.2102, 0.2434, 0.7761], ["O", 0.9265, 0.7637, 0.668], ["O", 0.1418, 0.171, 0.439], ["O", 0.3316, 0.6687, 0.1041], ["O", 0.4328, 0.2357, 0.2915], ["Ta", 0.8858, 0.3668, 0.3632], ["O", 0.9668, 0.5105, 0.5978], ["N", 0.9971, 0.0318, 0.5756], ["O", 0.8427, 0.6333, 0.1768], ["Ga", 0.4272, 0.1105, 0.6822], ["Ga", 0.2148, 0.8833, 0.8405], ["O", 0.5523, 0.0657, 0.136], ["O", 0.4158, 0.9669, 0.2842], ["Ga", 0.2908, 0.7794, 0.5755], ["O", 0.5912, 0.4114, 0.8692], ["O", 0.2844, 0.9201, 0.1141], ["N", 0.1139, 0.3146, 0.6629], ["O", 0.7636, 0.3703, 0.6495], ["O", 0.7086, 0.0908, 0.8894], ["Ga", 0.2205, 0.2524, 0.5481], ["Ga", 0.5455, 0.6987, 0.9339], ["Ta", 0.6294, 0.4209, 0.0237], ["Ga", 0.3486, 0.2536, 0.9656], ["Ga", 0.6363, 0.5222, 0.3205], ["Ga", 0.9533, 0.9428, 0.7077], ["O", 0.9905, 0.4771, 0.3301], ["O", 0.1092, 0.8974, 0.7183], ["O", 0.8998, 0.8323, 0.0957], ["Ta", 0.8706, 0.1503, 0.9071], ["Ga", 0.4058, 0.103, 0.2029], ["O", 0.9652, 0.236, 0.2835], ["O", 0.8859, 0.2312, 0.7709], ["Ga", 0.5887, 0.1368, 0.9958], ["O", 0.4577, 0.8184, 0.9882], ["N", 0.7263, 0.6434, 0.5906], ["O", 0.3469, 0.3349, 0.8124], ["O", 0.5841, 0.4322, 0.2046], ["O", 0.572, 0.8169, 0.1841], ["Ga", 0.6821, 0.4847, 0.5757], ["Ta", 0.7491, 0.762, 0.1457], ["O", 0.8363, 0.0965, 0.0953], ["O", 0.9824, 0.4297, 0.8262], ["O", 0.6176, 0.2847, 0.4673], ["Ta", 0.4027, 0.8189, 0.1422], ["O", 0.4337, 0.3683, 0.0457], ["O", 0.6849, 0.6816, 0.3177], ["Ta", 0.0439, 0.6524, 0.6274], ["Ta", 0.9862, 0.1119, 0.4309], ["O", 0.5989, 0.7506, 0.7786], ["O", 0.3365, 0.6076, 0.632], ["O", 0.4584, 0.1512, 0.9142], ["O", 0.7213, 0.0919, 0.6213], ["O", 0.2242, 0.0279, 0.8945], ["N", 0.3227, 0.808, 0.74]]}, "structure_after_r2scan": {"lattice_angstrom": [[11.403, -0.15, -0.068], [-0.15, 11.764, -0.014], [-0.068, -0.014, 11.562]], "sites_fractional": [["O", 0.2613, 0.941, 0.505], ["O", 0.6915, 0.2679, 0.0628], ["O", 0.5299, 0.4645, 0.6565], ["O", 0.8265, 0.6376, 0.8253], ["Ga", 0.3792, 0.5246, 0.0087], ["Ga", 0.1621, 0.0162, 0.6075], ["Ga", 0.6121, 0.9628, 0.2476], ["Ga", 0.9848, 0.6277, 0.271], ["O", 0.1902, 0.7257, 0.922], ["O", 0.0118, 0.531, 0.0233], ["O", 0.7828, 0.9038, 0.7439], ["Ga", 0.6774, 0.2426, 0.6073], ["O", 0.5155, 0.9831, 0.73], ["O", 0.6956, 0.743, 0.9951], ["Ga", 0.8513, 0.2645, 0.1393], ["Ta", 0.9303, 0.9882, 0.1592], ["Ga", 0.726, 0.0108, 0.4835], ["O", 0.7765, 0.4907, 0.0064], ["O", 0.3083, 0.4639, 0.2403], ["Ga", 0.4968, 0.3589, 0.7695], ["O", 0.5419, 0.224, 0.6994], ["Ga", 0.6724, 0.0173, 0.7561], ["O", 0.2185, 0.4962, 0.9827], ["Ga", 0.8964, 0.5325, 0.9148], ["O", 0.9316, 0.6877, 0.4191], ["O", 0.5488, 0.5689, 0.0362], ["Ga", 0.0837, 0.3937, 0.9585], ["O", 0.3014, 0.1476, 0.096], ["O", 0.7658, 0.4863, 0.4201], ["O", 0.1114, 0.6317, 0.7356], ["O", 0.7662, 0.8608, 0.4992], ["O", 0.811, 0.1123, 0.4064], ["O", 0.0645, 0.0268, 0.0817], ["Ga", 0.4692, 0.2426, 0.448], ["O", 0.4123, 0.5982, 0.8708], ["O", 0.9937, 0.0025, 0.31], ["O", 0.1716, 0.261, 0.9284], ["O", 0.9484, 0.2816, 0.0039], ["O", 0.4486, 0.824, 0.5373], ["Ga", 0.1443, 0.6316, 0.0426], ["Ta", 0.7592, 0.7341, 0.7254], ["Ga", 0.4717, 0.8306, 0.7013], ["O", 0.5396, 0.5224, 0.4516], ["Ta", 0.2767, 0.6165, 0.2785], ["N", 0.1292, 0.6601, 0.207], ["O", 0.9271, 0.2906, 0.5021], ["O", 0.5932, 0.9798, 0.402], ["O", 0.302, 0.5814, 0.4374], ["Ga", 0.4239, 0.3694, 0.2162], ["O", 0.8024, 0.3908, 0.2206], ["Ta", 0.9546, 0.3617, 0.6664], ["Ga", 0.2157, 0.0214, 0.0366], ["Ta", 0.3922, 0.4918, 0.5433], ["O", 0.7697, 0.9209, 0.2305], ["N", 0.3518, 0.3386, 0.5055], ["O", 0.1484, 0.7182, 0.5133], ["O", 0.3729, 0.7481, 0.298], ["O", 0.9556, 0.0327, 0.8481], ["Ga", 0.4262, 0.9565, 0.4421], ["Ga", 0.2747, 0.6369, 0.7908], ["N", 0.2614, 0.1385, 0.6683], ["Ta", 0.774, 0.7134, 0.451], ["O", 0.4445, 0.1006, 0.5133], ["Ga", 0.2088, 0.2533, 0.7722], ["O", 0.9189, 0.7717, 0.6546], ["O", 0.1344, 0.1846, 0.429], ["O", 0.3455, 0.649, 0.1143], ["O", 0.4353, 0.2321, 0.2881], ["Ta", 0.8901, 0.3807, 0.3617], ["O", 0.9626, 0.5101, 0.5906], ["N", 0.9959, 0.0381, 0.5716], ["O", 0.8517, 0.6532, 0.1847], ["Ga", 0.4249, 0.1102, 0.6757], ["Ga", 0.2132, 0.8597, 0.8333], ["O", 0.564, 0.071, 0.1396], ["O", 0.4146, 0.9676, 0.2776], ["Ga", 0.28, 0.7961, 0.5639], ["O", 0.5955, 0.3903, 0.8884], ["O", 0.2779, 0.8996, 0.1126], ["N", 0.1117, 0.319, 0.6579], ["O", 0.7613, 0.3749, 0.6469], ["O", 0.7153, 0.0978, 0.8893], ["Ga", 0.215, 0.2569, 0.5439], ["Ga", 0.5438, 0.6946, 0.9303], ["Ta", 0.6358, 0.4277, 0.0375], ["Ga", 0.3473, 0.2485, 0.9691], ["Ga", 0.6368, 0.5228, 0.3257], ["Ga", 0.9502, 0.9458, 0.7012], ["O", 0.0075, 0.484, 0.336], ["O", 0.1075, 0.8987, 0.7128], ["O", 0.8983, 0.8475, 0.0834], ["Ta", 0.8817, 0.1542, 0.9048], ["Ga", 0.413, 0.1018, 0.1987], ["O", 0.9428, 0.243, 0.2788], ["O", 0.8864, 0.2355, 0.7694], ["Ga", 0.604, 0.1461, 0.0034], ["O", 0.4535, 0.8079, 0.9852], ["N", 0.7215, 0.6399, 0.5923], ["O", 0.3495, 0.3289, 0.8209], ["O", 0.5744, 0.4354, 0.2123], ["O", 0.5778, 0.8237, 0.1774], ["Ga", 0.6687, 0.4809, 0.5666], ["Ta", 0.7546, 0.7716, 0.1402], ["O", 0.8427, 0.1056, 0.0857], ["O", 0.9809, 0.4334, 0.8227], ["O", 0.6198, 0.2924, 0.4701], ["Ta", 0.4046, 0.811, 0.1408], ["O", 0.4224, 0.3696, 0.0542], ["O", 0.6795, 0.6809, 0.3188], ["Ta", 0.0306, 0.6593, 0.6058], ["Ta", 0.9788, 0.1201, 0.4273], ["O", 0.5945, 0.7521, 0.775], ["O", 0.3059, 0.5339, 0.668], ["O", 0.4708, 0.161, 0.9247], ["O", 0.7179, 0.0916, 0.6229], ["O", 0.2444, 0.9997, 0.8879], ["N", 0.3167, 0.7849, 0.7266]]}, "run_times": ["r²SCAN and HSE06 on the channel's crystal in our DFT code (8 atoms): 40 s on 16 vCPUs (AMD EPYC).", "melt, quench and vibrations of the glass with PET-MAD, 6 runs (117 atoms): 1,691 to 1,988 s each on 4 vCPUs (AMD EPYC, Intel Xeon).", "r²SCAN relaxation of the glass in our DFT code, 6 runs (117 atoms): 135 to 713 s each on 16 vCPUs (AMD EPYC, Intel Xeon).", "levels of the glass in our DFT code, once with HSE06 and twice with dielectric-dependent PBE0, 6 runs (117 atoms): 462 to 620 s each on 16 vCPUs (AMD EPYC, Intel Xeon).", "melt and quench of the insulator on the channel with PET-MAD, 10 runs (239 atoms): 465 to 1,227 s each on 16 vCPUs (AMD EPYC, Intel Xeon).", "r²SCAN relaxation of the stack in our DFT code, 10 runs (239 atoms): 281 to 598 s each on 16 vCPUs (AMD EPYC, Intel Xeon)."]}